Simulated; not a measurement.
{"formula": "FeSn2(CN)6", "space_group": "P-3", "property": "refractive index and optical absorption", "method": {"name": "r²SCAN+rVV10 by independent particles, moved to HSE06's gap, without excitons, local fields, phonons or spin–orbit coupling", "program": "dft"}, "notes": ["Local fields would lower the index and the absorption most for light polarised perpendicular to its layers. In our tests on four layered semiconductors, that index less the one within the layers was 0.2 to 0.6 too high, so a large birefringence may be half the real one, and a small one many times too small or of the wrong sign.", "The onsets share the error of HSE06's gap. In our tests on eight compounds of Cr, Fe, Co or Ni without moments, HSE06's gap was always wider than the measured one, by 0.5 to 2.3 eV, about as much as it lay above plain r²SCAN's.", "The remaining notes are on the crystal's structure and ground state.", "The gap in r²SCAN+rVV10 is typically 20 to 30% too narrow, by our tests."], "caution": "Some of these results are doubtful; see the notes after them.", "structure": {"cell": {"a": 7.132, "c": 5.217}, "sites": [["Fe", "1a", 0, 0, 0], ["Sn", "2d", "1/3", "2/3", 0.4143], ["C", "6g", 0.0775, 0.2459, 0.8002], ["N", "6g", 0.1217, 0.4038, 0.6859]], "relaxed_in": "r²SCAN+rVV10", "starting_structure": "a calculated one from the Materials Project"}, "values": {"refractive_index_at_long_wavelengths": 1.99, "electronic_permittivity": 3.98, "refractive_index_at_589_nm": 2.05, "refractive_index_at_589_nm_by_polarisation": {"across c": 2.09, "along c": 1.97}, "birefringence_at_long_wavelengths": 0.102, "birefringence_at_589_nm": 0.115, "abbe_number": 25, "onset_of_direct_absorption_at_1_per_μm_eV": 4.97, "onset_above_band_gap_eV": 0.22, "onset_of_direct_absorption_at_10_per_μm_eV": 5.06, "direct_absorption_at_589_nm_per_μm": 0, "efficiency_of_an_ideal_solar_cell_0.5_μm_thick_by_direct_absorption_percent": 0.0}, "ground_state": {"method": "r²SCAN+rVV10", "program": "dft", "energy_above_hull_meV_per_atom": 249, "magnetic_order": "none"}, "notes_on_the_results": {"notes": ["The shift to HSE06's gap, of 1.01 eV, is probably set by d or f levels. It would then be false for the other transitions, and this spectrum far from the real one.", "Every transition is moved up by 1.01 eV, which makes the least direct gap 4.87 eV, as in HSE06. The band gap in HSE06 is 4.75 eV, and without phonons nothing is absorbed between the two.", "The transition across r²SCAN+rVV10's least direct gap, at M, is forbidden or nearly so: its Kane energy 2|p|²/m is under 0.01 eV. The first transition at that point whose mean Kane energy is 1 eV or more lies 0.84 eV higher.", "The polarisations' onsets lie close together: their spread, from where one reaches 1 per μm to where all do, is 0.06 eV.", "Up to 12 eV, the mean ε₂, smoothed, has peaks of 6.9 at 6.2 eV and 5.6 at 9.0 eV.", "If this gap lies between the filled and the empty d levels of Fe, HSE06 may overstate it, since in pyrite it sets such levels over 1 eV farther apart than GW does (Zhang and Jiang, 2021, Front. Chem. 9, 747972). The onsets would then be too high, and the index too low."], "on_the_method": {"known_error": "In our test on pyrite, in which so large a shift was set by d levels, this method put the edge of absorption over 1 eV too high."}}, "run_times": {"this_property": ["HSE06 single point with band energies (15 atoms, 36 k-points, bands at 4 k-points): 25 s on 16 vCPUs (Intel Xeon Platinum 8488C).", "r²SCAN+rVV10 single point with independent-particle optics, 2 runs (15 atoms, 96 k-points): 35 s (1 k-point for the optics, 33 empty bands) and 8.2 min (54 empty bands) on 4 vCPUs.", "Together these used 42 vCPU-minutes."]}}